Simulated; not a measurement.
{"material": "amorphous SiO₂/largely crystalline HfO₂ with an oxide layer of 50% Ce and 50% Gd, at 10.9×10¹⁴ cations/cm²", "family": "thinner and thicker dipole layers between amorphous silica and largely crystalline hafnia", "design": {"dopant": "Ce", "codopant": "Gd", "share": 50, "cations": 12}, "added_cations_1e14_per_cm2": {"Ce": 5.44, "Gd": 5.44}, "method": "Learned potentials made this structure. NEP89 quenched the two films, and PET-MAD relaxed them, and then, with every mass set to 25 u, melted the middle of the stack at 5000 K, held it at 3200 K for 4.5 ps, cooled it to 1400 K in 9 ps and then to 100 K, and relaxed it. r²SCAN in VASP at 420 eV (PAW, Γ point, dipole correction) then relaxed it for up to 12 steps, towards 0.12 eV/Å. Atoms tagged 0 stayed where the potentials put them, and those tagged 2 moved as one body. A threshold shift is the vacuum step of a blank, which is the same stack with a layer of HfO₂, less this stack's. The learned potential is poor for open 4f shells, so it melted Y in place of Gd, and only the DFT relaxation tells the two apart. There Gd is trivalent, with its 4f electrons held in the core, so their levels are left out of the gap. Our DFT code has no PAW file of Eu, Gd or Yb with 4f in the core, so VASP calculated these cells. The undoped ones are our DFT code's. The blank's layer has as many cations as this one. What HSE06 adds to the blank is taken from a blank with eight. No cell was tested for whether bonds still join the silica to the hafnia.", "check_against_measurements": "At this dose the method failed its check. With La, Al and Y, mean shifts from the blank were 0.37 V off, where predicting no shift gives 0.29, though the three came out in the measured order. From the stack with no layer, which wasn't the check's zero, they were 0.20 V off. The measured values were interpolated or scaled from other doses, and the other elements and quantities are unchecked at this one. No measured shift was compared for Ce. Measured with Gd alone, in other stacks: about −0.35 V from a cap of unknown dose, though +0.11 V without the gate's silicon overlayer (Caraveo-Frescas et al., Applied Physics Letters, 2012).", "limits": "There is no silicon channel, gate metal or fixed charge, and the layer was put at the interface by hand. The potentials have no explicit long-range electrostatics. PET-MAD's energies favour large dipoles more than r²SCAN's do, so it probably exaggerates differences between layers. The slab's free faces can set its gap. The melt's height is fixed by an assumed volume for each oxide, which the added thickness mostly repeats.", "note": "This is one small glass. Its step scatters from glass to glass by 0.6 to 1.2 V, depending on the layer, so only the mean of many is a prediction. A state's shares are of its weight inside VASP's PAW spheres, and another division would give other shares.", "zero_of_the_shifts": "The blank only adds HfO₂ to HfO₂, which should shift nothing, yet its vacuum step lies 0.41 ± 0.05 V from that of the stack with no layer, for an unknown cause. So the zero of these shifts is unsure by about that much, and those from the blank were mostly more negative than the measured ones.", "threshold_shift_of_all_cells_V": {"mean": -0.702, "standard_error": 0.07, "cells": 125, "mean_from_the_stack_with_no_layer": -0.285}, "r2SCAN": {"vacuum_step_hafnia_less_silica_eV": -1.936, "slab_gap_eV": 1.22, "highest_filled_state_shares": {"O": 0.92, "Si": 0.01, "Hf": 0.01, "Gd": 0.04, "Ce": 0.02}, "lowest_empty_state_shares": {"O": 0.01, "Si": 0.0, "Hf": 0.0, "Gd": 0.0, "Ce": 0.98}, "threshold_shift_V": 0.16, "largest_force_left_eV_per_angstrom": 0.182, "dopants": {"Ce": {"effective_coordination_number": 4.52, "oxygen_bond_angstrom": 2.213, "share_of_its_oxygens_on_Si": 0.31, "share_of_its_oxygens_on_Hf": 0.5}, "Gd": {"effective_coordination_number": 5.4, "oxygen_bond_angstrom": 2.299, "share_of_its_oxygens_on_Si": 0.28, "share_of_its_oxygens_on_Hf": 0.66}}, "Si_O_Si_bridges": 41, "oxygens_on_one_Si": 14, "O_O_bonds": 0}, "structure_from_the_learned_potentials": {"cell_angstrom": [10.5, 10.5, 31.0], "elements": "O Si O Si O O O O O O Si O Si O O O O Si O Si O O O Si O O Si O O O O Si Si Si O O Si O Si O O O O O O O Si Si Si O Si O Si Si O Si O O O O Si O Si Si O O O O O O Si O O Hf O O O O O O O Hf O O Hf O O Hf Hf Hf Hf O O O O O Hf O O O O O Hf O Hf Hf Hf O Hf O Hf Hf O O O Hf O Hf Hf O O O O Hf O O O O O O Hf O O Hf O O Hf O O Hf Hf O O O O Gd O O O O O O O Gd Gd Ce O O Ce Gd O O O Gd Gd Ce O Ce Ce O O O O O Ce O O", "tags": "100011000101101101011011100110011111000111001110001001111000010000000100112112122211122211122211212112212121122112112112212212222112221121122211111111111111111111111111111111111", "positions_angstrom": [[9.219, 2.934, 11.399], [8.499, 0.38, 6.514], [6.005, 5.307, 8.106], [9.253, 5.872, 7.049], [4.416, 9.271, 13.84], [7.028, 3.898, 9.998], [2.183, 1.842, 8.295], [8.112, 10.235, 7.957], [0.698, 2.908, 6.374], [6.282, 9.072, 9.581], [9.8, 2.844, 7.221], [9.279, 5.216, 10.447], [1.021, 2.062, 9.461], [5.594, 0.103, 7.488], [2.669, 5.713, 10.21], [8.432, 0.518, 11.652], [1.512, 9.627, 7.963], [6.262, 7.882, 10.695], [10.091, 1.973, 8.558], [8.987, 6.73, 9.936], [5.072, 6.03, 13.991], [7.318, 10.379, 5.502], [6.686, 1.094, 9.743], [3.038, 4.21, 10.689], [5.739, 0.069, 11.962], [7.854, 5.862, 6.217], [1.434, 7.113, 6.2], [6.532, 8.238, 12.268], [2.728, 8.344, 9.931], [1.994, 0.681, 5.934], [9.397, 4.352, 7.588], [9.774, 1.462, 11.718], [5.643, 6.175, 15.518], [0.675, 0.11, 13.851], [10.388, 1.414, 13.249], [3.538, 9.417, 16.807], [5.011, 2.874, 6.299], [5.503, 6.865, 5.999], [4.252, 7.87, 6.007], [7.419, 6.879, 10.284], [2.649, 7.186, 12.31], [0.491, 1.112, 10.681], [9.069, 6.907, 8.312], [4.816, 9.271, 5.291], [1.741, 3.3, 10.278], [4.399, 3.831, 9.869], [5.823, 9.427, 13.116], [2.5, 8.381, 8.355], [2.096, 2.129, 6.69], [8.59, 2.023, 6.492], [3.251, 7.092, 10.832], [5.71, 4.23, 5.718], [5.738, 3.947, 8.982], [8.214, 4.182, 11.116], [7.665, 4.704, 12.585], [6.887, 1.016, 11.353], [6.547, 2.401, 12.104], [1.685, 7.072, 7.819], [0.053, 6.23, 6.081], [9.991, 10.393, 6.208], [1.025, 9.971, 6.433], [3.487, 4.19, 12.273], [6.66, 10.376, 8.669], [6.28, 5.552, 6.505], [3.852, 8.416, 7.473], [5.303, 1.534, 5.417], [3.381, 3.003, 6.265], [5.571, 2.79, 7.844], [1.128, 8.597, 5.605], [10.268, 9.803, 14.982], [5.718, 0.02, 5.864], [2.946, 6.941, 5.514], [9.588, 0.001, 19.782], [4.418, 0.568, 18.651], [6.388, 9.244, 23.889], [4.607, 4.267, 18.358], [7.129, 4.574, 19.648], [6.385, 3.997, 23.891], [9.895, 5.529, 19.699], [8.138, 3.671, 25.702], [8.138, 8.923, 25.702], [4.636, 5.112, 24.184], [6.003, 0.14, 17.381], [1.126, 0.132, 22.037], [9.661, 0.854, 21.563], [9.886, 9.245, 23.886], [1.144, 1.229, 25.649], [8.136, 10.36, 24.176], [0.005, 1.566, 18.629], [2.812, 9.518, 21.214], [7.69, 10.447, 18.534], [9.89, 1.271, 23.695], [4.638, 1.229, 25.648], [2.884, 3.998, 23.891], [3.02, 4.088, 20.533], [0.781, 3.283, 17.888], [4.638, 10.359, 24.177], [4.057, 7.901, 21.578], [1.135, 3.669, 25.709], [6.071, 4.597, 15.779], [8.061, 7.55, 20.481], [6.387, 6.522, 23.7], [2.886, 7.775, 25.281], [8.455, 5.18, 22.078], [2.886, 2.522, 25.276], [1.596, 9.223, 16.25], [9.887, 2.525, 25.277], [4.598, 10.371, 22.071], [3.74, 7.609, 18.099], [1.132, 8.922, 25.703], [1.137, 5.11, 24.184], [8.766, 4.011, 20.612], [2.781, 6.346, 19.327], [2.889, 1.275, 23.689], [7.984, 2.233, 21.272], [2.859, 6.169, 21.348], [4.632, 3.669, 25.705], [5.172, 3.996, 20.217], [4.422, 3.58, 16.555], [9.89, 3.994, 23.89], [8.13, 1.232, 25.646], [10.494, 2.504, 20.592], [1.143, 6.482, 25.653], [1.136, 10.361, 24.176], [1.693, 7.919, 14.752], [2.891, 6.525, 23.697], [2.885, 9.25, 23.894], [9.886, 6.521, 23.699], [8.139, 6.481, 25.655], [1.16, 5.292, 22.082], [6.209, 1.123, 21.499], [6.385, 1.272, 23.69], [4.638, 8.919, 25.702], [6.388, 7.773, 25.281], [5.576, 1.94, 19.612], [5.704, 7.277, 18.986], [9.887, 7.777, 25.278], [4.823, 5.465, 21.715], [3.64, 9.252, 19.364], [6.385, 2.524, 25.274], [8.139, 5.111, 24.182], [4.637, 6.478, 25.659], [1.662, 7.634, 17.469], [4.896, 2.432, 14.78], [1.515, 7.923, 21.264], [0.86, 5.524, 18.074], [0.944, 9.679, 12.584], [6.766, 9.951, 14.373], [1.971, 0.547, 14.764], [6.912, 7.066, 15.933], [2.851, 0.981, 20.125], [4.294, 6.557, 16.377], [9.074, 7.267, 14.018], [1.358, 2.469, 15.897], [2.8, 6.122, 14.256], [5.552, 3.832, 13.222], [2.714, 4.252, 15.798], [6.384, 10.082, 20.059], [7.807, 6.638, 18.306], [4.708, 0.249, 15.396], [8.671, 1.609, 17.985], [3.737, 1.736, 17.136], [4.791, 2.647, 21.818], [8.279, 8.78, 15.341], [10.04, 6.891, 21.517], [2.528, 2.478, 21.643], [4.858, 7.084, 10.699], [0.38, 7.67, 12.711], [9.223, 5.191, 14.61], [9.413, 6.029, 17.001], [0.624, 5.643, 13.636], [8.319, 8.836, 17.598], [8.002, 10.347, 22.132], [0.96, 0.493, 17.291], [6.132, 7.858, 21.268], [9.956, 7.71, 10.746], [10.091, 3.56, 15.277]]}, "structure_after_r2SCAN": {"cell_angstrom": [10.5, 10.5, 31.0], "elements": "O Si O Si O O O O O O Si O Si O O O O Si O Si O O O Si O O Si O O O O Si Si Si O O Si O Si O O O O O O O Si Si Si O Si O Si Si O Si O O O O Si O Si Si O O O O O O Si O O Hf O O O O O O O Hf O O Hf O O Hf Hf Hf Hf O O O O O Hf O O O O O Hf O Hf Hf Hf O Hf O Hf Hf O O O Hf O Hf Hf O O O O Hf O O O O O O Hf O O Hf O O Hf O O Hf Hf O O O O Gd O O O O O O O Gd Gd Ce O O Ce Gd O O O Gd Gd Ce O Ce Ce O O O O O Ce O O", "tags": "100011000101101101011011100110011111000111001110001001111000010000000100112112122211122211122211212112212121122112112112212212222112221121122211111111111111111111111111111111111", "positions_angstrom": [[9.197, 2.939, 11.376], [8.499, 0.38, 6.514], [6.005, 5.307, 8.106], [9.253, 5.872, 7.049], [4.292, 9.211, 13.689], [7.027, 3.889, 9.99], [2.183, 1.842, 8.295], [8.112, 10.235, 7.957], [0.698, 2.908, 6.374], [6.264, 9.058, 9.555], [9.8, 2.844, 7.221], [9.278, 5.243, 10.463], [1.012, 2.046, 9.441], [5.594, 0.103, 7.488], [2.647, 5.695, 10.14], [8.429, 0.518, 11.687], [1.512, 9.627, 7.963], [6.222, 7.85, 10.641], [10.091, 1.973, 8.558], [8.939, 6.737, 9.915], [5.008, 5.985, 13.915], [7.318, 10.379, 5.502], [6.71, 1.095, 9.74], [3.001, 4.198, 10.643], [5.685, 0.075, 11.89], [7.854, 5.862, 6.217], [1.434, 7.113, 6.2], [6.479, 8.232, 12.212], [2.722, 8.343, 9.929], [1.994, 0.681, 5.934], [9.397, 4.352, 7.588], [9.771, 1.476, 11.697], [5.513, 6.185, 15.456], [0.68, 0.105, 13.741], [10.446, 1.476, 13.213], [3.361, 9.454, 16.77], [5.011, 2.874, 6.299], [5.503, 6.865, 5.999], [4.252, 7.87, 6.007], [7.365, 6.827, 10.251], [2.573, 7.141, 12.25], [0.478, 1.11, 10.663], [9.069, 6.907, 8.312], [4.816, 9.271, 5.291], [1.712, 3.296, 10.251], [4.415, 3.827, 9.905], [5.721, 9.411, 13.022], [2.5, 8.381, 8.355], [2.096, 2.129, 6.69], [8.59, 2.023, 6.492], [3.219, 7.064, 10.793], [5.71, 4.23, 5.718], [5.738, 3.947, 8.982], [8.204, 4.19, 11.093], [7.624, 4.715, 12.55], [6.884, 1.005, 11.346], [6.552, 2.384, 12.11], [1.685, 7.072, 7.819], [0.053, 6.23, 6.081], [9.991, 10.393, 6.208], [1.025, 9.971, 6.433], [3.396, 4.171, 12.24], [6.66, 10.376, 8.669], [6.28, 5.552, 6.505], [3.852, 8.416, 7.473], [5.303, 1.534, 5.417], [3.381, 3.003, 6.265], [5.571, 2.79, 7.844], [1.128, 8.597, 5.605], [10.208, 9.857, 14.857], [5.718, 0.02, 5.864], [2.946, 6.941, 5.514], [9.338, 0.04, 19.647], [4.234, 0.521, 18.51], [6.122, 9.283, 23.707], [4.34, 4.331, 18.219], [6.891, 4.602, 19.477], [6.12, 4.036, 23.708], [9.627, 5.546, 19.526], [7.873, 3.71, 25.519], [7.872, 8.961, 25.52], [4.37, 5.15, 24.002], [5.82, 0.129, 17.256], [0.87, 0.173, 21.866], [9.402, 0.927, 21.404], [9.621, 9.284, 23.704], [0.879, 1.268, 25.467], [7.871, 10.399, 23.994], [-0.234, 1.558, 18.456], [2.574, 9.551, 21.073], [7.491, 10.435, 18.41], [9.624, 1.309, 23.513], [4.373, 1.268, 25.466], [2.619, 4.037, 23.709], [2.781, 4.134, 20.398], [0.588, 3.242, 17.752], [4.373, 10.398, 23.995], [3.802, 7.937, 21.525], [0.87, 3.708, 25.527], [5.94, 4.644, 15.842], [7.781, 7.566, 20.266], [6.122, 6.56, 23.517], [2.621, 7.814, 25.098], [8.181, 5.208, 21.905], [2.621, 2.561, 25.094], [1.438, 9.25, 16.157], [9.622, 2.563, 25.095], [4.32, 10.457, 21.902], [3.528, 7.63, 17.972], [0.867, 8.961, 25.521], [0.871, 5.148, 24.001], [8.516, 4.04, 20.451], [2.565, 6.385, 19.208], [2.624, 1.314, 23.506], [7.713, 2.283, 21.103], [2.608, 6.216, 21.208], [4.367, 3.708, 25.522], [4.939, 4.032, 20.037], [4.27, 3.548, 16.451], [9.625, 4.033, 23.708], [7.864, 1.271, 25.464], [10.216, 2.546, 20.407], [0.878, 6.52, 25.47], [0.87, 10.4, 23.993], [1.594, 7.988, 14.65], [2.626, 6.564, 23.514], [2.62, 9.288, 23.712], [9.621, 6.56, 23.517], [7.873, 6.52, 25.472], [0.901, 5.342, 21.908], [5.96, 1.158, 21.342], [6.12, 1.31, 23.508], [4.373, 8.957, 25.52], [6.122, 7.812, 25.099], [5.288, 1.982, 19.469], [5.465, 7.247, 18.866], [9.622, 7.816, 25.096], [4.608, 5.538, 21.486], [3.506, 9.211, 19.288], [6.12, 2.562, 25.092], [7.873, 5.15, 23.999], [4.372, 6.517, 25.476], [1.498, 7.638, 17.328], [4.8, 2.488, 14.669], [1.295, 7.959, 21.08], [0.7, 5.483, 17.96], [0.927, 9.71, 12.461], [6.611, 9.973, 14.294], [1.973, 0.498, 14.687], [6.772, 7.104, 15.841], [2.585, 0.945, 19.935], [4.145, 6.646, 16.246], [8.995, 7.332, 13.92], [1.166, 2.473, 15.718], [2.688, 6.14, 14.228], [5.462, 3.851, 13.094], [2.584, 4.233, 15.703], [6.13, 10.143, 19.898], [7.61, 6.625, 18.132], [4.516, 0.263, 15.245], [8.45, 1.562, 17.771], [3.574, 1.738, 17.019], [4.555, 2.71, 21.658], [8.18, 8.842, 15.248], [9.782, 6.957, 21.338], [2.324, 2.47, 21.45], [4.825, 7.039, 10.665], [0.311, 7.694, 12.611], [9.094, 5.244, 14.505], [9.251, 6.075, 16.869], [0.518, 5.652, 13.617], [8.132, 8.804, 17.527], [7.75, 10.412, 21.964], [0.742, 0.473, 17.164], [5.834, 7.81, 21.054], [9.853, 7.784, 10.696], [9.871, 3.574, 15.224]]}, "run_times": ["melt and quench of 2 cells with the learned potential PET-MAD, 64 runs (177 atoms): 2,506 to 5,642 s each on 4 vCPUs (AMD EPYC, Intel Xeon).", "r²SCAN relaxation in VASP, 128 runs (177 atoms): 2,319 to 20,330 s each on 16 vCPUs (AMD EPYC, Intel Xeon).", "HSE06 single point in VASP, 4 runs (177 atoms): 1,984 to 5,320 s each on 16 vCPUs (AMD EPYC)."]}